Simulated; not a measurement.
{"property": "XPS core-level shifts at a defect", "host": "hexagonal La₂O₃", "formula": "La2O3", "space_group": "P-3m1", "defect": "Ge on a site of La next to Zr on a site of La", "symbol": "Ge_La–Zr_La(+2)", "charge": 2, "series": ["Core-level shifts of Ge in hexagonal La₂O₃", "Core-level shifts of Zr in hexagonal La₂O₃", "Core-level shifts of the host's atoms around a guest on a site of La next to Zr on a site of La in hexagonal La₂O₃"], "method": "Every value is calculated by DFT, and not measured, in the plane-wave PAW program VASP 6.6.1. The cell has 120 sites, on a lattice from r²SCAN in our DFT code, with one mean-value k-point, a cutoff of 410 eV, a finer grid for the density than usual and the PAW files Ge_d_GW, La, O and Zr_sv. The start is the lowest state of this charge in an earlier search of many sites, shapes and spins, in r²SCAN and HSE06. Its relaxation is in the meta-GGA r²SCAN, as a closed shell. That state's bonds, charges and core levels are used to choose at most three atoms, within 5.5 Å of the defect. On that structure, r²SCAN, the screened hybrid HSE06 and the GGA PBEsol give each one's binding energy as the difference of two total energies (ΔSCF), without and with a whole core hole. Its electron leaves the cell, the valence electrons relax, and the atoms and the other core electrons are held. The hole has no spin, and there is no spin–orbit coupling. Such an energy holds a constant of the PAW file, so only its shift is given, from a reference in the same supercell. Our own code aligns each cell with the perfect one by its far atoms' core levels, and takes out the potential of a charged defect's images, as Kumagai and Oba's point charges (Phys. Rev. B 89, 195205) in the crystal's calculated static permittivity. Bader charges are from critic2, with the smooth valence density summed in the whole density's basins, so they can differ from all-electron ones. The warm-ups start from neutral atoms' density, which in a charged cell draws a harmless warning from VASP's mixer (BRMIX).", "definitions": "A positive shift is to a higher binding energy. It's that between two peaks of one sample, with one Fermi level, in the limit of few defects. A defect that moves the Fermi level also moves all the peaks together, which isn't counted. A charged defect's own potential is counted, with no screening by free carriers or by a nearby defect of the other sign. The initial-state part is from the Kohn–Sham core level in the ground state, and the screening part is the rest, which is negative where the electrons screen the hole better than at the reference. The final state is the one that an SCF with a closed shell reached, and there are no satellites, widths or intensities. Few atoms lie beside a dilute defect, so a shift doesn't show that its peak could be seen. A small v is a vacancy.", "lab_check": "This method missed its lab check, whose mark was a mean miss of 25%. On 36 shifts of a host's atom with one or two known bonds changed, r²SCAN's mean miss was 0.63 eV, or 56% of the measured shifts' mean size (59% in HSE06 and 52% in PBEsol). Of the 34 that were measured at 0.3 eV or more, it gave 33 the right sign and 1 almost no shift, but it gave the smaller shift of Si–H in silicon the wrong sign. All are lines of O, C, Si, Ge or As, so no metal's line was checked, and none was measured at a lone defect in a bulk crystal. They are of the same bond at a surface, at an interface or in a film, where its strain, screening and charge differ. Our shift was too large in 13 of the 14 where our defect was charged (mostly O–H), and too small in 15 of the 22 where it was neutral. On 6 shifts between two forms of a guest, mostly in heavily doped or implanted samples, r²SCAN's mean miss was 2.55 eV (89%), with every sign right. Most of that miss is from two shifts in SiO₂ between forms of opposite charge, which it made about 2.5 times too large.", "known_error": "In our tests in r²SCAN, a cell about twice as large moved 35 shifts at 16 charged defects by a mean 0.02 eV (1.5% of their mean size) and at most 0.08, and 12 shifts at 6 neutral ones by a mean 0.04 eV (6%) and at most 0.15, at a deep defect in silicon. A cutoff of 600 eV with harder PAW files for the light elements moved 20 shifts by a mean 0.01 eV (0.7%). Like atoms' core levels in the perfect cells differ by up to 0.04 eV, and mostly by under 0.01, so a shift of under 0.1 eV means little. Searching 61 defects again, with three times the random moves, found a lower state at 7 of their 183 stable charges (4%).", "lines": [{"line": "Ge 2p", "atom": "Ge1", "which": "the defect's own Ge", "neighbours_in_r²SCAN": "4 O at 1.76 to 1.81 Å", "Bader_charge_in_r²SCAN_e": 2.38, "against": "the line of Ge_La(+1) in the same crystal", "shift_eV": {"r²SCAN": 0.02, "HSE06": 0.02, "PBEsol": 0.02}, "agreement_between_methods": "The three methods agree that it's within 0.1 eV of zero. They span 0.00 eV.", "parts_in_r²SCAN_eV": {"initial_state": 0.02, "screening": 0.0}, "alignment_and_images_included_in_r²SCAN_eV": 0.07, "reference_sites_in_r²SCAN": [{"neighbours": "4 O at 1.77 to 1.82 Å", "Bader_charge_e": 2.36}]}, {"line": "Zr 3d", "atom": "Zr2", "which": "the defect's own Zr", "neighbours_in_r²SCAN": "6 O at 2.10 to 2.20 Å", "Bader_charge_in_r²SCAN_e": 2.62, "against": "the line of Zr_La(+1) in the same crystal", "shift_eV": {"r²SCAN": 0.12, "HSE06": 0.13, "PBEsol": 0.09}, "agreement_between_methods": "The three methods don't settle the sign, as at least one is within 0.1 eV of zero. They span 0.04 eV, or 35% of their mean size.", "parts_in_r²SCAN_eV": {"initial_state": 0.02, "screening": 0.1}, "alignment_and_images_included_in_r²SCAN_eV": -0.01, "reference_sites_in_r²SCAN": [{"neighbours": "6 O at 2.06 to 2.24 Å", "Bader_charge_e": 2.59}]}, {"line": "O 1s", "atom": "O6", "which": "the O whose bonds the defect changes most, or one of several such, which is on or near a site of its own, 1.8 Å from the nearest part of the defect", "neighbours_in_r²SCAN": "1 Ge at 1.81 Å, 1 Zr at 2.20 Å and 2 La at 2.55 Å", "Bader_charge_in_r²SCAN_e": -1.39, "against": "the line of O on the same kind of site in the perfect crystal", "shift_eV": {"r²SCAN": 1.49, "HSE06": 1.56, "PBEsol": 1.37}, "shift_from_the_mean_line_of_all_its_sites_eV": {"r²SCAN": 1.62, "HSE06": 1.69, "PBEsol": 1.5}, "agreement_between_methods": "The three methods agree on the sign. They span 0.19 eV, or 13% of their mean size.", "parts_in_r²SCAN_eV": {"initial_state": 1.11, "screening": 0.38}, "alignment_and_images_included_in_r²SCAN_eV": 0.04, "reference_sites_in_r²SCAN": [{"share": 0.33, "neighbours": "6 La at 2.73 Å", "Bader_charge_e": -1.44, "shift_from_the_mean_eV": -0.27}, {"is_this_atom's": true, "share": 0.67, "neighbours": "4 La at 2.37 to 2.45 Å", "Bader_charge_e": -1.37, "shift_from_the_mean_eV": 0.13}]}], "structure_in_r²SCAN": {"shape": "One Ge lies 0.64 Å from a 7-fold site of La, with 4 O at 1.76 to 1.81 Å. One Zr lies 0.31 Å from a 7-fold site of La, with 6 O at 2.10 to 2.20 Å. Those two atoms are 3.59 Å apart. Of the host's other atoms, these have drawn together: La–O from 3.68 to 2.91 Å.", "largest_force_eV_per_Å": 0.03, "nearest_and_most_shifted_atoms": {"columns": "atom, x, y and z (Å from the defect's middle), Bader charge (e), and initial-state shift (eV; Ge 2p, La 3d, O 1s and Zr 3d) from its own site in the perfect crystal, or for one of the defect's own atoms from its reference", "rows": ["Ge1 0.000 -1.137 -1.387 +2.38 +0.02", "Zr2 0.000 1.137 1.388 +2.62 +0.02", "O3 -0.001 0.463 -2.116 -1.32 +0.96", "O4 1.511 -2.087 -1.472 -1.34 +1.14", "O5 -1.511 -2.087 -1.471 -1.34 +1.14", "O6 0.000 -0.826 0.393 -1.39 +1.11", "O7 0.001 2.910 2.513 -1.40 +0.74", "O8 -1.606 1.982 0.309 -1.38 +0.43", "O9 1.606 1.981 0.309 -1.38 +0.43", "O10 -1.588 0.144 2.543 -1.42 +0.49", "O11 1.587 0.142 2.544 -1.42 +0.49", "La12 -1.915 -2.315 1.175 +2.11 +0.49", "La13 1.915 -2.315 1.176 +2.11 +0.49", "O14 -0.001 -3.796 -3.566 -1.40 -0.21", "O15 2.436 0.040 -3.623 -1.39 -0.20", "O16 -2.438 0.041 -3.623 -1.39 -0.20"]}, "references": {"Ge_La(+1)": "One Ge lies 0.79 Å from a 7-fold site of La, with 4 O at 1.77 to 1.82 Å.", "Zr_La(+1)": "One Zr lies on a 7-fold site of La, with 6 O at 2.06 to 2.24 Å."}, "primitive_cell_Å": ["3.9352 0.0000 0.0000", "-1.9676 3.4080 0.0000", "0.0000 0.0000 6.1270"], "supercell_matrix": [[2, 4, 0], [2, -2, 0], [-1, -2, -2]], "nearest_image_Å": 13.6}, "run_times": ["r²SCAN relaxation in VASP, with core levels and a triplet's single point, 3 runs (120 atoms): 2,174 to 5,469 s each on 16 vCPUs (AMD EPYC).", "r²SCAN relaxation of the perfect cell in VASP, with core levels (120 atoms): 924 s on 16 vCPUs (AMD EPYC).", "r²SCAN single point in VASP, for Bader charges, with no result: 3,294 s on 16 vCPUs (AMD EPYC).", "r²SCAN single point in VASP, and its Bader charges in critic2 (120 atoms): 334 s on 32 vCPUs (AMD EPYC).", "r²SCAN single point in VASP, and its Bader charges in critic2, 3 runs (120 atoms): 739 to 1,153 s each on 16 vCPUs (AMD EPYC, Intel Xeon).", "r²SCAN single points without a core hole and with each, in VASP, from a semilocal warm-up, 4 runs (120 atoms): 997 to 2,287 s each on 16 vCPUs (AMD EPYC).", "HSE06 single point without a core hole, in VASP, from a semilocal warm-up, 4 runs (120 atoms): 1,586 to 2,803 s each on 16 vCPUs (AMD EPYC, Intel Xeon).", "HSE06 single point with a core hole, in VASP, from a semilocal warm-up, 7 runs (120 atoms): 1,311 to 2,305 s each on 16 vCPUs (AMD EPYC).", "PBEsol single points without a core hole and with each, in VASP, from a semilocal warm-up, 4 runs (120 atoms): 292 to 1,022 s each on 16 vCPUs (AMD EPYC).", "PBEsol single point without a core hole, in VASP, from a semilocal warm-up (120 atoms): 240 s on 16 vCPUs (AMD EPYC)."]}